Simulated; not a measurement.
{"formula": "SrRh2O4", "space_group": "I4_1", "property": "electric field gradients and quadrupole couplings", "method": {"name": "r²SCAN", "program": "dft", "known_error": "In our tests on 74 crystals, none a known magnet or with a U, 83 quadrupole couplings lay typically 10% from the measured ones, but small ones can be far off, and in four salts with nearly degenerate d orbitals Fe's Mössbauer splittings were mostly 1.6 to 3 times too large."}, "notes": ["The gradients are for atoms at rest. Vzz is the tensor's principal value of largest size. A coupling is the size of eQVzz/h, for the isotope's tabulated quadrupole moment Q (Stone, IAEA, INDC(NDS)-0833, 2021). A site's number counts its element's sites in the structure's order.", "The gradients are those of the magnetic state, whose order, uneven filling of the orbitals or slight distortion can give a site a gradient or an asymmetry that the structure's symmetry forbids. Where it makes a site's atoms differ, the largest is given. An NQR line leaves out the hyperfine field of that order, which would split it.", "The remaining notes are on the crystal's structure and ground state.", "Without a U, r²SCAN can turn an insulating oxide or halide with moments into a metal.", "r²SCAN can give a metal moments that are too large, or that the real one lacks, and can choose the wrong order."], "caution": "Some of these results are doubtful; see the notes after them.", "structure": {"cell": {"a": 5.975, "c": 10.263}, "sites": [["Sr", "4a", 0, 0, 0], ["Rh", "8b", 0.0099, 0.7129, 0.6292], ["O", "8b", 0.1399, 0.2494, 0.8035], ["O", "8b", 0.1483, 0.7015, 0.4564]], "relaxed_in": "r²SCAN", "starting_structure": "a calculated one from the Alexandria database"}, "values": {"sites": {"Sr": {"Vzz_1e21_V_per_m2": -4.44, "asymmetry": 0.89, "isotope": "87Sr", "quadrupole_coupling_size_MHz": 32.7, "highest_NQR_line_MHz": 5.09}, "Rh": {"Vzz_1e21_V_per_m2": 16.5, "asymmetry": 0.63}, "O1": {"Vzz_1e21_V_per_m2": 4.72, "asymmetry": 0.95, "Vzz_axis": "at 29° to its shortest bond (to Rh)", "isotope": "17O", "quadrupole_coupling_size_MHz": 2.92, "highest_NQR_line_MHz": 0.78}, "O2": {"Vzz_1e21_V_per_m2": 6.6, "asymmetry": 0.37, "Vzz_axis": "at 27° to its shortest bond (to Rh)", "isotope": "17O", "quadrupole_coupling_size_MHz": 4.09, "highest_NQR_line_MHz": 1.2}}}, "ground_state": {"method": "r²SCAN", "program": "dft", "energy_above_hull_meV_per_atom": 145, "magnetic_order": "ferromagnetic", "kind_of_order_is_decided_in_this_method": false}, "notes_on_the_results": {"notes": ["By Löwdin's projections, O1's p orbital along the axis of Vzz holds 1.56 electrons, and the two across it 1.67 each on average; O2's p orbital along the axis of Vzz holds 1.52 electrons, and the two across it 1.67 each on average. These counts move charge from anions to cations, so they compare only between sites with like neighbours, and to about 0.03 electron. In our tests an imbalance of under 0.2 electron followed the gradient poorly.", "At Sr and Rh, a coarser mesh of k-points may change the gradient by up to a quarter, or by 0.04 × 10²¹ V/m² where it is small.", "Where the asymmetry is near 1, Vzz's sign and axis say little.", "The remaining notes are on the crystal's structure and ground state.", "The crystal's relaxation began in space group I4_1/a with 14 atoms in the primitive cell, and didn't keep that symmetry.", "The crystal lies 145 meV per atom above another structure of this formula, one built by analogy with a form of CaRh₂O₄, in space group Pnma.", "The magnetic order is undecided, since an order that lay near or below parallel spins in rougher runs has no final run on this structure.", "The ground state leaves out spin–orbit coupling, which is strong on Rh, and can change or remove the moments, and with them the order and any gap."]}, "run_times": {"this_property": ["r²SCAN single point with electric field gradients (28 atoms, 294 k-points, spin-polarised): 5.6 min on 16 vCPUs (Intel Xeon).", "r²SCAN single point with electric field gradients (28 atoms, 150 k-points, spin-polarised): 9.5 min on 4 vCPUs (Intel Xeon).", "r²SCAN single point (28 atoms, 288 k-points, spin-polarised): 4.1 min on 16 vCPUs (Intel Xeon).", "Together these used 3.2 vCPU-hours."]}}